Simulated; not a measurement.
{"formula": "Ba2GeO4", "space_group": "P2_1/c", "property": "Raman spectrum", "method": {"name": "harmonic modes at Γ, from force constants, Born charges and Raman tensors by perturbation theory in r²SCAN, with Placzek's formula for a powder's areas at 532 nm and 300 K, off resonance", "program": "The DFT code, with our own scripts for the modes, their symmetries and their areas", "known_error": "In our tests on 40 insulators, half of 110 measured Raman lines were met within 1.4%, and nine in ten within 7%; the line of largest area was the one that is measured strongest in 8 of 10 crystals (whose spectra we took from memory), and no efficiency was set against a measured one."}, "notes": ["Strongest means of largest area. Widths aren't calculated, and a narrow line may stand taller.", "Only a few kinds of bond are examined in naming a mode's motion, so it may also stretch others.", "The remaining notes are on the crystal's structure and ground state.", "The gap in r²SCAN is typically 20 to 30% too narrow, by our tests."], "structure": {"cell": {"a": 6.01, "b": 7.61, "c": 11.832, "beta": 118.13}, "sites": [["Ba", "4e", 0.0355, -0.0012, 0.3028], ["Ba", "4e", 0.3192, 0.658, 0.5793], ["Ge", "4e", 0.336, 0.2209, 0.5805], ["O", "4e", 0.1459, 0.1805, 0.1399], ["O", "4e", 0.231, 0.1826, 0.9269], ["O", "4e", 0.299, 0.5074, 0.073], ["O", "4e", 0.3457, 0.7222, 0.3249]], "relaxed_in": "r²SCAN", "starting_structure": "a calculated one from the Alexandria database"}, "values": {"lines_allowed_by_symmetry": 42, "strongest_line_cm-1": 753, "strongest_line_percent_of_area": 30, "strongest_line_efficiency_1e-9_per_cm_per_sr": 100, "total_efficiency_1e-9_per_cm_per_sr": 350, "lines": [{"frequency_cm-1": 52, "symmetry": "Bg", "area_percent_of_strongest": 1, "kinetic_energy_and_motion": "Ba 78%, O 15%"}, {"frequency_cm-1": 56, "symmetry": "Ag", "area_percent_of_strongest": 7, "kinetic_energy_and_motion": "Ba 62%, O 29%"}, {"frequency_cm-1": 69, "symmetry": "Ag", "area_percent_of_strongest": 18, "kinetic_energy_and_motion": "Ba 78%, O 21%"}, {"frequency_cm-1": 71, "symmetry": "Bg", "area_percent_of_strongest": 2, "kinetic_energy_and_motion": "Ba 97%"}, {"frequency_cm-1": 74, "symmetry": "Ag", "area_percent_of_strongest": 6, "kinetic_energy_and_motion": "Ba 85%"}, {"frequency_cm-1": 86, "symmetry": "Bg", "area_percent_of_strongest": "<1", "kinetic_energy_and_motion": "Ba 76%"}, {"frequency_cm-1": 86, "symmetry": "Ag", "area_percent_of_strongest": 3, "kinetic_energy_and_motion": "Ba 92%"}, {"frequency_cm-1": 91, "symmetry": "Bg", "area_percent_of_strongest": "<1", "kinetic_energy_and_motion": "Ba 81%"}, {"frequency_cm-1": 91, "symmetry": "Ag", "area_percent_of_strongest": 4, "kinetic_energy_and_motion": "Ba 86%"}, {"frequency_cm-1": 98, "symmetry": "Ag", "area_percent_of_strongest": 11, "kinetic_energy_and_motion": "Ba 78%"}, {"frequency_cm-1": 113, "symmetry": "Ag", "area_percent_of_strongest": 2, "kinetic_energy_and_motion": "Ba 46%, O 45%"}, {"frequency_cm-1": 116, "symmetry": "Bg", "area_percent_of_strongest": "<1", "kinetic_energy_and_motion": "Ba 50%, O 27%, Ge 23%"}, {"frequency_cm-1": 122, "symmetry": "Bg", "area_percent_of_strongest": "<1", "kinetic_energy_and_motion": "Ba 70%, O 25%"}, {"frequency_cm-1": 136, "symmetry": "Ag", "area_percent_of_strongest": 20, "kinetic_energy_and_motion": "O 80%; turns GeO₄ groups"}, {"frequency_cm-1": 138, "symmetry": "Ag", "area_percent_of_strongest": 4, "kinetic_energy_and_motion": "O 43%, Ge 42%, Ba 15%; shifts GeO₄ groups"}, {"frequency_cm-1": 144, "symmetry": "Bg", "area_percent_of_strongest": 3, "kinetic_energy_and_motion": "O 63%, Ge 19%, Ba 18%"}, {"frequency_cm-1": 148, "symmetry": "Bg", "area_percent_of_strongest": 2, "kinetic_energy_and_motion": "Ba 52%, O 40%"}, {"frequency_cm-1": 154, "symmetry": "Ag", "area_percent_of_strongest": 16, "kinetic_energy_and_motion": "O 64%, Ge 27%"}, {"frequency_cm-1": 154, "symmetry": "Bg", "area_percent_of_strongest": 1, "kinetic_energy_and_motion": "O 72%; turns GeO₄ groups"}, {"frequency_cm-1": 167, "symmetry": "Bg", "area_percent_of_strongest": 5, "kinetic_energy_and_motion": "Ba 44%, O 31%, Ge 25%"}, {"frequency_cm-1": 170, "symmetry": "Ag", "area_percent_of_strongest": 7, "kinetic_energy_and_motion": "O 41%, Ge 34%, Ba 25%; shifts GeO₄ groups"}, {"frequency_cm-1": 183, "symmetry": "Bg", "area_percent_of_strongest": 2, "kinetic_energy_and_motion": "O 52%, Ge 39%; shifts GeO₄ groups"}, {"frequency_cm-1": 184, "symmetry": "Ag", "area_percent_of_strongest": 14, "kinetic_energy_and_motion": "O 84%; turns GeO₄ groups"}, {"frequency_cm-1": 192, "symmetry": "Bg", "area_percent_of_strongest": 6, "kinetic_energy_and_motion": "O 85%; turns GeO₄ groups"}, {"frequency_cm-1": 278, "symmetry": "Ag", "area_percent_of_strongest": 7, "kinetic_energy_and_motion": "O 97%; bends GeO₄ groups"}, {"frequency_cm-1": 300, "symmetry": "Bg", "area_percent_of_strongest": 4, "kinetic_energy_and_motion": "O 99%; bends GeO₄ groups"}, {"frequency_cm-1": 306, "symmetry": "Ag", "area_percent_of_strongest": 6, "kinetic_energy_and_motion": "O 99%; bends GeO₄ groups"}, {"frequency_cm-1": 309, "symmetry": "Bg", "area_percent_of_strongest": 11, "kinetic_energy_and_motion": "O 94%; bends GeO₄ groups"}, {"frequency_cm-1": 349, "symmetry": "Ag", "area_percent_of_strongest": 4, "kinetic_energy_and_motion": "O 75%, Ge 24%; bends GeO₄ groups"}, {"frequency_cm-1": 362, "symmetry": "Bg", "area_percent_of_strongest": 2, "kinetic_energy_and_motion": "O 73%, Ge 25%; bends GeO₄ groups"}, {"frequency_cm-1": 363, "symmetry": "Ag", "area_percent_of_strongest": 11, "kinetic_energy_and_motion": "O 76%, Ge 23%; bends GeO₄ groups"}, {"frequency_cm-1": 365, "symmetry": "Bg", "area_percent_of_strongest": 2, "kinetic_energy_and_motion": "O 81%, Ge 17%; bends GeO₄ groups"}, {"frequency_cm-1": 384, "symmetry": "Ag", "area_percent_of_strongest": 2, "kinetic_energy_and_motion": "O 73%, Ge 25%; bends GeO₄ groups"}, {"frequency_cm-1": 410, "symmetry": "Bg", "area_percent_of_strongest": "<1", "kinetic_energy_and_motion": "O 81%, Ge 17%; bends GeO₄ groups"}, {"frequency_cm-1": 667, "symmetry": "Ag", "area_percent_of_strongest": 5, "kinetic_energy_and_motion": "O 82%, Ge 18%; stretches Ge–O antisymmetrically"}, {"frequency_cm-1": 677, "symmetry": "Bg", "area_percent_of_strongest": 7, "kinetic_energy_and_motion": "O 82%, Ge 18%; stretches Ge–O antisymmetrically"}, {"frequency_cm-1": 704, "symmetry": "Bg", "area_percent_of_strongest": 4, "kinetic_energy_and_motion": "O 81%, Ge 19%; stretches Ge–O antisymmetrically"}, {"frequency_cm-1": 704, "symmetry": "Ag", "area_percent_of_strongest": 11, "kinetic_energy_and_motion": "O 82%, Ge 18%; stretches Ge–O antisymmetrically"}, {"frequency_cm-1": 727, "symmetry": "Ag", "area_percent_of_strongest": 22, "kinetic_energy_and_motion": "O 81%, Ge 19%; stretches Ge–O antisymmetrically"}, {"frequency_cm-1": 739, "symmetry": "Bg", "area_percent_of_strongest": "<1", "kinetic_energy_and_motion": "O 82%, Ge 18%; stretches Ge–O antisymmetrically"}, {"frequency_cm-1": 753, "symmetry": "Ag", "area_percent_of_strongest": 100, "kinetic_energy_and_motion": "O 99%; stretches Ge–O symmetrically"}, {"frequency_cm-1": 757, "symmetry": "Bg", "area_percent_of_strongest": "<1", "kinetic_energy_and_motion": "O 98%; stretches Ge–O symmetrically"}], "optical_modes_by_where_symmetry_allows_them": {"Raman": "21Ag + 21Bg", "infrared": "20Au + 19Bu"}, "mean_electronic_permittivity": 3.45}, "ground_state": {"method": "r²SCAN", "program": "dft", "energy_above_hull_meV_per_atom": 0, "magnetic_order": "none"}, "notes_on_the_results": {"notes": ["In the vibration at 753 cm⁻¹, with the largest move of an atom taken as 0.1 Å, the first-order changes of length include +0.05 to +0.11 Å for Ge–O (1.75 to 1.78 Å long, and changing most at 1.76) and −0.09 to +0.01 Å for Ba–O (2.55 to 3.06 Å long, and changing most at 2.67).", "For the three strongest lines, the sites with at least 15% of the kinetic energy are: O4 (41%), O3 (28%) and O1 (19%) in the Ag line at 753 cm⁻¹; O3 (58%), Ge (19%) and O4 (16%) in the Ag line at 727 cm⁻¹; O1 (37%) and O2 (35%) in the Ag line at 136 cm⁻¹. An element's sites are numbered in the structure's order.", "A separate calculation of its harmonic spectrum, by frozen waves, found no imaginary mode at its own wavevectors."]}, "run_times": {"this_property": ["r²SCAN DFPT Γ-point phonons, permittivity and Born charges with their ground state (28 atoms, 24 k-points, further k-points of its own for the field's response): 2.0 min on 16 vCPUs (AMD EPYC).", "r²SCAN DFPT Raman tensors and χ⁽²⁾ with their ground state (28 atoms, 12 k-points, 24-point k-mesh for the density and further k-points of its own for the field's response): 2.3 min on 16 vCPUs (AMD EPYC).", "Together these used 68 vCPU-minutes."]}}